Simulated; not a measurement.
{"formula": "VMn5Si2", "space_group": "R-3m", "property": "relaxed structure and formation energy", "method": {"name": "r²SCAN", "program": "dft", "known_error": "On magnetic metals in our tests, it missed measured formation enthalpies by 0.08 eV per atom and volumes by 2% on average. Its competing phases and elements may have used one too. Put on one zero, their energies agreed within 0.13 meV per atom in nine of ten, but about one magnetic run in fifty ended in another state."}, "notes": ["A learned potential took the relaxation's first steps, and DFT finished it. No distortion of lower symmetry was looked for, except any that an order of spins or orbitals brings, so the crystal may be unstable against one.", "The hull is built from a list of measured and predicted phases of these elements, in the same method. Most of those were relaxed by a learned potential and then loosely by DFT, which in a few left the potential's cell as it was.", "In our tests the cohesive energies of 22 transition metals missed by 0.4 eV per atom on average, and a compound carries its elements' errors in proportion.", "The states at the Fermi level are averaged over about 0.1 eV.", "A label such as Mn1 counts that element's sites, in the structure's order.", "The formation energy is relative to bcc V, antiferromagnetic δ-Mn (lower in r²SCAN than its usual form) and diamond Si.", "Our list of phases has no other structure of this formula, so none was compared.", "r²SCAN can give a metal moments that are too large, or that the real one lacks, and can choose the wrong order.", "r²SCAN's large moments on Mn made several metals' volumes over 5% too large in our tests."], "structure": {"cell": {"a": 3.983, "c": 19.523}, "sites": [["V", "3a", 0, 0, 0], ["Mn", "3b", 0, 0, 0.5], ["Mn", "6c", 0, 0, 0.126], ["Mn", "6c", 0, 0, 0.376], ["Si", "6c", 0, 0, 0.2517]], "relaxed_in": "r²SCAN", "before_relaxation": {"source": "a guess, made by putting other elements into another crystal's structure, and relaxing or resizing it with learned potentials", "space_group": "R-3m", "cell": {"a": 3.99, "c": 19.555}, "sites": [["V", "3a", 0, 0, 0], ["Mn", "3b", 0, 0, 0.5], ["Mn", "6c", 0, 0, 0.1262], ["Mn", "6c", 0, 0, 0.3754], ["Si", "6c", 0, 0, 0.2508]]}}, "values": {"formation_energy_eV_per_atom": -0.315, "energy_above_hull_meV_per_atom": 27, "cohesive_energy_eV_per_atom": 4.08, "band_gap_eV": 0.0, "states_at_fermi_level_per_eV_per_atom": 0.43, "unenhanced_sommerfeld_coefficient_mJ_per_K2_per_mol_of_atoms": 1.02, "density_g_per_cm3": 7.09, "volume_Å3_per_atom": 11.17, "magnetic_order": "ferrimagnetic", "kind_of_order_is_decided_in_this_method": true, "net_moment_μB_per_formula_unit": 0.0, "dimensions_of_bonding": 3, "is_polar": false, "nearest_neighbours_Å": {"Mn–Mn": 2.42, "Mn–Si": 2.42, "V–Mn": 2.45}, "neighbours": {"V": "8 Mn (6 at 2.45 and 2 at 2.46 Å) and 6 Si at 2.80 Å", "Mn1": "8 Mn (2 at 2.42 and 6 at 2.43 Å) and 6 Si at 2.84 Å", "Mn2": "9 Mn (3 at 2.43, 3 at 2.79 and 3 at 2.82 Å), 4 Si (1 at 2.45 and 3 at 2.46 Å) and 1 V at 2.46 Å", "Mn3": "7 Mn (1 at 2.42, 3 at 2.82 and 3 at 2.84 Å), 4 Si (3 at 2.42 and 1 at 2.43 Å) and 3 V at 2.45 Å", "Si": "11 Mn (8 at 2.42 to 2.46 and 3 at 2.84 Å) and 3 V at 2.80 Å"}, "shortest_distances_of_other_pairs_Å": {"Si–Si": 3.93, "V–V": 3.98}, "lowest_mixture_of_other_formulas": [{"formula": "Mn3Si", "space_group": "I4/mmm", "share_of_atoms": 0.5, "formation_energy_eV_per_atom": -0.283, "structure_is_from": "our own calculations"}, {"formula": "Mn2VSi", "space_group": "Fm-3m", "share_of_atoms": 0.5, "formation_energy_eV_per_atom": -0.402, "structure_is_from": "the Materials Project"}], "energy_above_that_mixture_meV_per_atom": 27}, "notes_on_the_results": {"notes": ["The relaxed crystal is itself among the listed phases, one built by analogy with a form of VMnFe₄Si₂."]}, "run_times": {"relaxation_and_ground_state": ["The learned potential PET-OMat, first guess at the structure, which DFT may not use (8 atoms): 23 s on 4 vCPUs (Intel Xeon).", "r²SCAN single point, 16 runs (8 atoms, spin-polarised): from 22 s (108 k-points) to 4.0 min (500 k-points, light settings) on 4 vCPUs (AMD EPYC), summing to 32 min.", "r²SCAN single point, 11 runs (16 atoms, spin-polarised, light settings): from 19 s (256 k-points) to 5.4 min (250 k-points) on 16 vCPUs (AMD EPYC), summing to 24 min.", "r²SCAN relaxation, 4 runs (spin-polarised): from 18 s (8 atoms, 500 k-points, 9 steps) to 29 s (8 atoms, 500 k-points, 16 steps) on 16 vCPUs (AMD EPYC), summing to 94 s.", "r²SCAN single point, 9 runs (8 atoms, light settings): from 9 s (500 k-points) to 25 s (500 k-points, spin-polarised) on 4 vCPUs (AMD EPYC), summing to 2.2 min.", "r²SCAN single point, 8 runs (spin-polarised): from 10 s to 21 s (both of those: 16 atoms, 256 k-points, light settings) on 16 vCPUs (AMD EPYC), summing to 2.0 min.", "r²SCAN relaxation (16 atoms, 225 k-points, spin-polarised, 7 steps): 3.4 min on 16 vCPUs (AMD EPYC).", "r²SCAN single point with band energies, 2 runs (8 atoms, 1,350 k-points, spin-polarised): 12 s (bands at 9 k-points) and 14 s (bands at 266 k-points) on 16 vCPUs (AMD EPYC).", "Together these used 11 vCPU-hours."]}}